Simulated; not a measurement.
{"series": "Splitting the dimer of InMe2Z, in the gas", "what_changes": "the ligand Z", "about": "These values are gathered from the members' own records, and the series may have further members that aren't given here. A pair of members is compared in the methods that have both. The methods disagree on it if two put it in opposite orders, each by more than any stated margin, and it's otherwise too close to tell if one is within that margin. Signs are counted likewise. A percentage is null where the mean size is within the margin. Agreement between methods doesn't show that they're right.", "quantities": [{"quantity": "the reaction's enthalpy at 298 K, in kJ/mol", "methods_and_checks": ["Single points, in Gaussian bases, on PBE0-D3(BJ) structures, with shared vibrational and spin–orbit terms. CCSD(T) is in a triple-zeta basis, with MP2's correction to quadruple zeta. A member may never have been made. The check that follows covers only the members that are marked as within it. On 20 measured enthalpies of splitting dimers (halides of Li, Na, K, Al, Ga, In, Sn and Fe, and Al2Me6), ωB97M-V is off by a mean of 5 kJ/mol (3.1%), and passes the marks that were set beforehand."], "members": [{"member": "InHMe2 (Z = H)", "note": "The dimer is bridged by 2 H.", "ωB97M-V": 91.5, "PBE0-D3(BJ)": 99.4, "r²SCAN-D4": 102.6, "ωB97M(2)": 98.3, "CCSD(T)": 99.3}, {"member": "InMe3 (Z = Me)", "note": "It's within the check. The dimer is bridged by 2 Me.", "ωB97M-V": 35.7, "PBE0-D3(BJ)": 32.5, "r²SCAN-D4": 39.8, "ωB97M(2)": 34.7, "CCSD(T)": 36.1}, {"member": "InMe2Et (Z = Et)", "note": "It's within the check. The dimer is bridged by 2 Me.", "ωB97M-V": 43.1, "PBE0-D3(BJ)": 39.5, "r²SCAN-D4": 45.4, "ωB97M(2)": 41.2, "CCSD(T)": 43.1}, {"member": "InMe2(vinyl) (Z = vinyl, vinyl)", "note": "The dimer is bridged by 2 vinyl.", "ωB97M-V": 86.3, "PBE0-D3(BJ)": 82.3, "r²SCAN-D4": 87.6, "ωB97M(2)": 87.1, "CCSD(T)": 86.0}, {"member": "InMe2F (Z = F)", "note": "It's within the check. The dimer is bridged by 2 F.", "ωB97M-V": 193.3, "PBE0-D3(BJ)": 181.7, "r²SCAN-D4": 195.2, "ωB97M(2)": 192.8, "CCSD(T)": 195.4}, {"member": "InMe2Cl (Z = Cl)", "note": "It's within the check. The dimer is bridged by 2 Cl.", "ωB97M-V": 134.9, "PBE0-D3(BJ)": 130.9, "r²SCAN-D4": 136.4, "ωB97M(2)": 136.1, "CCSD(T)": 135.9}, {"member": "InMe2Br (Z = Br)", "note": "It's within the check. The dimer is bridged by 2 Br.", "ωB97M-V": 124.6, "PBE0-D3(BJ)": 122.9, "r²SCAN-D4": 125.9, "ωB97M(2)": 126.2, "CCSD(T)": 127.8}, {"member": "InMe2I (Z = I)", "note": "It's within the check. The dimer is bridged by 2 I.", "ωB97M-V": 113.5, "PBE0-D3(BJ)": 114.8, "r²SCAN-D4": 113.6, "ωB97M(2)": 115.0, "CCSD(T)": 116.2}, {"member": "InMe2(NH2) (Z = NH2, amido)", "note": "The dimer is bridged by 2 NH2.", "ωB97M-V": 204.5, "PBE0-D3(BJ)": 202.5, "r²SCAN-D4": 206.4, "ωB97M(2)": 208.6, "CCSD(T)": 209.9}, {"member": "InMe2(NMe2) (Z = NMe2, dimethylamido)", "note": "The dimer is bridged by 2 NMe2.", "ωB97M-V": 205.4, "PBE0-D3(BJ)": 193.8, "r²SCAN-D4": 196.2, "ωB97M(2)": 207.6, "CCSD(T)": 210.9}, {"member": "InMe2(NEtMe) (Z = NEtMe, ethylmethylamido)", "note": "The dimer is bridged by 2 NEtMe.", "ωB97M-V": 210.2, "PBE0-D3(BJ)": 197.5, "r²SCAN-D4": 200.0, "ωB97M(2)": 210.9, "CCSD(T)": 214.1}, {"member": "InMe2(NEt2) (Z = NEt2, diethylamido)", "note": "The dimer is bridged by 2 NEt2.", "ωB97M-V": 214.1, "PBE0-D3(BJ)": 199.7, "r²SCAN-D4": 202.8, "ωB97M(2)": 213.4}, {"member": "InMe2(OH) (Z = OH, hydroxo)", "note": "The dimer is bridged by 2 OH.", "ωB97M-V": 201.6, "PBE0-D3(BJ)": 192.0, "r²SCAN-D4": 201.0, "ωB97M(2)": 201.7, "CCSD(T)": 203.4}, {"member": "InMe2(OMe) (Z = OMe, methoxo)", "note": "The dimer is bridged by 2 OMe.", "ωB97M-V": 208.1, "PBE0-D3(BJ)": 196.2, "r²SCAN-D4": 203.6, "ωB97M(2)": 209.1, "CCSD(T)": 212.2}, {"member": "InMe2(OiPr) (Z = OiPr, isopropoxo)", "note": "The dimer is bridged by 2 OiPr.", "ωB97M-V": 217.4, "PBE0-D3(BJ)": 203.9, "r²SCAN-D4": 210.9, "ωB97M(2)": 215.9, "CCSD(T)": 218.9}, {"member": "InMe2(OtBu) (Z = OtBu, tert-butoxo)", "note": "The dimer is bridged by 2 OtBu.", "ωB97M-V": 224.9, "PBE0-D3(BJ)": 211.1, "r²SCAN-D4": 217.0, "ωB97M(2)": 222.2}, {"member": "InMe2(SH) (Z = SH, sulfanyl)", "note": "The dimer is bridged by 2 SH.", "ωB97M-V": 138.7, "PBE0-D3(BJ)": 141.2, "r²SCAN-D4": 141.5, "ωB97M(2)": 141.6, "CCSD(T)": 140.3}, {"member": "InMe2(SMe) (Z = SMe, methanethiolato)", "note": "The dimer is bridged by 2 SMe.", "ωB97M-V": 158.1, "PBE0-D3(BJ)": 159.8, "r²SCAN-D4": 158.6, "ωB97M(2)": 161.7, "CCSD(T)": 160.6}, {"member": "InMe2(OAc) (Z = OAc, acetato)", "note": "The dimer is bridged by 2 OAc.", "ωB97M-V": 90.9, "PBE0-D3(BJ)": 84.3, "r²SCAN-D4": 87.1, "ωB97M(2)": 86.8, "CCSD(T)": 90.3}], "agreement": {"margin": 4.0, "all methods": {"on_each_member's_sign": {"agree": 19, "disagree": 0}, "on_each_pair's_order": {"agree": 151, "disagree": 2, "too_close_to_tell": 18}}, "PBE0-D3(BJ) against ωB97M-V": {"on_each_member's_sign": {"agree": 19, "disagree": 0}, "on_each_pair's_order": {"agree": 155, "disagree": 1, "too_close_to_tell": 15}, "mean_difference": -5.83, "mean_absolute_difference_as_percent_of_the_mean_size": 4.8, "mean_absolute_difference_in_changes_between_members_as_percent_of_their_mean_size": 10.7}, "r²SCAN-D4 against ωB97M-V": {"on_each_member's_sign": {"agree": 19, "disagree": 0}, "on_each_pair's_order": {"agree": 152, "disagree": 1, "too_close_to_tell": 18}, "mean_difference": -1.33, "mean_absolute_difference_as_percent_of_the_mean_size": 2.9, "mean_absolute_difference_in_changes_between_members_as_percent_of_their_mean_size": 9.0}, "ωB97M(2) against ωB97M-V": {"on_each_member's_sign": {"agree": 19, "disagree": 0}, "on_each_pair's_order": {"agree": 158, "disagree": 0, "too_close_to_tell": 13}, "mean_difference": 0.742, "mean_absolute_difference_as_percent_of_the_mean_size": 1.3, "mean_absolute_difference_in_changes_between_members_as_percent_of_their_mean_size": 4.1}, "CCSD(T) against ωB97M-V": {"on_each_member's_sign": {"agree": 17, "disagree": 0}, "on_each_pair's_order": {"agree": 127, "disagree": 0, "too_close_to_tell": 9}, "mean_difference": 2.51, "mean_absolute_difference_as_percent_of_the_mean_size": 1.8, "mean_absolute_difference_in_changes_between_members_as_percent_of_their_mean_size": 3.7}}}]}